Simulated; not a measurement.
{"formula": "CuGaCrO4", "space_group": "P4_122", "property": "electric field gradients and quadrupole couplings", "method": {"name": "r²SCAN+U (U = 3 eV on Cu and 1 eV on Cr)", "program": "dft", "known_error": "In our tests on 74 crystals, none a known magnet or with a U, 83 quadrupole couplings lay typically 10% from the measured ones, but small ones can be far off, and in four salts with nearly degenerate d orbitals Fe's Mössbauer splittings were mostly 1.6 to 3 times too large."}, "notes": ["The gradients are for atoms at rest. Vzz is the tensor's principal value of largest size. A coupling is the size of eQVzz/h, for the isotope's tabulated quadrupole moment Q (Stone, IAEA, INDC(NDS)-0833, 2021). A site's number counts its element's sites in the structure's order.", "The gradients are those of the magnetic state, whose order, uneven filling of the orbitals or slight distortion can give a site a gradient or an asymmetry that the structure's symmetry forbids. Where it makes a site's atoms differ, the largest is given. An NQR line leaves out the hyperfine field of that order, which would split it.", "The remaining notes are on the crystal's structure and ground state.", "In our tests on ten oxides and oxychlorides of divalent Cu, the gap in r²SCAN with a U missed measured ones by 0.4 eV on average, and was from 1.0 too narrow to 0.4 too wide.", "r²SCAN+U can choose the wrong magnetic order, or give one to a crystal that really has none."], "caution": "The crystal's structure or ground state is in some doubt; see the notes after the results.", "structure": {"cell": {"a": 6.044, "c": 7.822}, "sites": [["Cu", "4c", 0.2519, 0.2519, 0.375], ["Ga", "4a", 0, 0.2493, 0], ["Cr", "4b", 0.5, 0.2503, 0], ["O", "8d", 0.0348, 0.2503, 0.7489], ["O", "8d", 0.2509, 0.465, 0.0017]], "relaxed_in": "r²SCAN+U (U = 3 eV on Cu and 1 eV on Cr)", "starting_structure": "a calculated one from the Open Quantum Materials Database"}, "values": {"sites": {"Cu": {"Vzz_1e21_V_per_m2": -22.8, "asymmetry": 0.02, "Vzz_axis": "at 66° to its shortest bond (to O)", "isotope": "63Cu", "quadrupole_coupling_size_MHz": 121, "highest_NQR_line_MHz": 60.6}, "Ga": {"Vzz_1e21_V_per_m2": 2.51, "asymmetry": 0.61, "isotope": "69Ga", "quadrupole_coupling_size_MHz": 10.4, "highest_NQR_line_MHz": 5.51}, "Cr": {"Vzz_1e21_V_per_m2": -1.18, "asymmetry": 0.67, "isotope": "53Cr", "quadrupole_coupling_size_MHz": 4.28, "highest_NQR_line_MHz": 2.29}, "O1": {"Vzz_1e21_V_per_m2": 2.2, "asymmetry": 0.54, "isotope": "17O", "quadrupole_coupling_size_MHz": 1.36, "highest_NQR_line_MHz": 0.389}, "O2": {"Vzz_1e21_V_per_m2": 2.73, "asymmetry": 0.59, "isotope": "17O", "quadrupole_coupling_size_MHz": 1.69, "highest_NQR_line_MHz": 0.477}}}, "ground_state": {"method": "r²SCAN+U", "program": "dft", "energy_above_hull_meV_per_atom": 30, "magnetic_order": "ferrimagnetic"}, "notes_on_the_results": {"notes": ["Among the atoms of Cu, Vzz lies along 4 different directions.", "By Löwdin's projections, Cu's d orbitals hold 9.27 electrons, and dxy + dx²−y² − (dxz + dyz)/2 − dz² is −0.67, with z along the axis of Vzz. These counts move charge from anions to cations, so they compare only between sites with like neighbours, and to about 0.03 electron. A positive imbalance makes Vzz more positive, but uneven p orbitals, which aren't counted, often outweigh it.", "The remaining notes are on the crystal's structure and ground state.", "The electrons with a U may settle in several states, and this is the lowest that a search found in this cell."]}, "run_times": {"this_property": ["r²SCAN+U single point with electric field gradients (28 atoms, 144 k-points, spin-polarised): 1.7 min on 16 vCPUs (Intel Xeon).", "r²SCAN+U single point (28 atoms, 144 k-points, spin-polarised): 52 s on 16 vCPUs (AMD EPYC).", "Together these used 41 vCPU-minutes."]}}